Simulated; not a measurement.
{"reaction": "[V(H₂O)₆]³⁺ + C₂O₄²⁻ ⇌ [V(C₂O₄)(H₂O)₄]⁺ + 2 H₂O", "what": "Binding of C₂O₄²⁻, to give V(III) with 1 × oxalate, at a net charge of +1", "ligand": {"name": "oxalate", "as_a_neutral_molecule": "C₂H₂O₄", "SMILES_without_its_movable_protons,_and_with_its_donors_numbered": "[O-:1]C(=[O:2])C([O-:3])=[O:4]"}, "about": "An equilibrium in water at 25 °C and infinite dilution, of the sort that decides what wet etches, cleans and polishes dissolve and keep in solution. A complex here has one central atom, and is given in its lowest form found, with whatever number of bound waters that has. Ions and ligands are crossed to fill series, so many of these species would really precipitate, polymerise or react further, or form too slowly to be seen, and none of that is considered.", "series": ["Binding of C₂O₄²⁻, to give M(III) with 1 × oxalate, at a net charge of +1", "Binding of L, with a charge of −2, to give V(III) with 1 × L, at a net charge of +1", "Binding of C₂O₄²⁻, to give V(III) with n × oxalate, at a net charge of +3 − 2n"], "method": {"solvent": "There are two models of the water, both inside a continuum. The fuller one gives each solute 12 explicit outer waters, beyond any that are bound to its centre. The other has no outer waters. The continuum has no hydrogen bonds, and hydrates small or highly charged ions too weakly, so without outer waters a reaction that neutralises charge is often too favourable by many powers of ten.", "structures": "The learned potential OrbMol-v2, with a cheap continuum and corrections from DFT, searched the number of bound waters, the donors, the protons' places, the shape and the conformation. The lowest forms were then relaxed in B3LYP-D4 by PySCF, in C-PCM water with SMD's radii, with def2-SVP on H to F, def2-TZVP on heavier atoms (less the main groups' f functions), and diffuse functions on N, chalcogens and halogens. They were ranked by their free energy in ωB97M-V, the main method, less 8 kJ/mol for each bound water, which is our estimate of its gain from outer waters. The lowest was given outer waters, as were any close second and any likely form with one or two more bound waters, which may last only among outer ones. The lowest of those was then taken, by that method and the potential's vibrations, or by DFT's own where those were in doubt. It's used in every method. The model with no outer waters uses the form from which that cluster was begun, which needn't be its own lowest. Except under its clusters, a species is described below as it is with no outer waters.", "outer_waters": "The learned potential searched about 250 arrangements of the outer waters on that form, and B3LYP-D4 relaxed the whole of the likeliest cluster in which the solute keeps its protons and ligands. Its vibrations are from one-sided differences of DFT's forces, less the potential's estimate of their anharmonic error. A solute X has the chemical potential of X(H₂O)₁₂, less that of (H₂O)₁₂ at a twelfth of the liquid's concentration. One minimum so stands for the liquid's many arrangements. Bound waters may come off as it relaxes, which leaves more than 12 outer ones, and those further ones are subtracted at water's own chemical potential. The solute's conformation isn't searched again among the waters, so it may keep an inner hydrogen bond that they would really open. A free ligand, or an ion with only water's ligands, usually has the mean of two or three independent searches. Any CCSD(T) value with outer waters is ωB97M-V's, plus what CCSD(T) changes in the reaction without them, in which each proton is for this counted as H₃O⁺ less H₂O. There is none if a species has another form among the waters.", "free_energies": "All methods share the terms for nuclear motion: a rigid rotor with B3LYP-D4's unscaled harmonic vibrations, from differences of its forces, with Grimme's free-rotor entropy for modes under about 100 cm⁻¹. Small imaginary wavenumbers, which waters' nearly free turns often give, count as real. The terms include the spin's multiplicity and the symmetry number, which for a complex and its clusters is that of its donors on the nearest ideal polyhedron, halved if it's chiral and its ligand isn't. A linear complex has the whole molecule's, if that is larger. Other forms, conformers and orbital degeneracy aren't counted. Solutes are at 1 mol/L, and water is the pure liquid.", "energies": "Final energies are single points by PySCF, in the def2-TZVPD basis with density fitting, in SMD's continuum of water at 25 °C, with SMD18's radii for Br and I and at least 2 Å for each metal. Elements past Kr have def2's scalar-relativistic core potentials, and there is no other relativity, no spin–orbit coupling and no counterpoise correction. The second continuum is C-PCM, with 1.2 times the van der Waals radii (1.32 Å for H, and at least 2.4 Å for metals) and no surface tensions. The values in a vacuum are on the same structures. There most ions with two or more negative charges don't bind their last electrons, which only the basis holds in. Open shells are unrestricted. Several fillings of the centre's open shell were tried where its levels lie close.", "water": "With outer waters, a water molecule's chemical potential is the step from (H₂O)₁₂ to (H₂O)₁₃, by the means of about 16 searches of each. Without them, it's that of one molecule in the continuum, at 55.34 mol/L.", "properties": "Charges, spins and Wiberg's bond orders are of ωB97M-V's orbitals in SMD, in intrinsic atomic orbitals that are built on the free atoms' Hartree–Fock orbitals. The frontier levels are that calculation's too, where the lowest empty one is often a diffuse state, and the dipole is about the centre of mass.", "tests": "Of 464 species that were searched again with twice the starts, 13 came out over 14 kJ/mol lower with outer waters, which is 2.5 powers of ten in a constant, and 13 as much higher. The largest fall was 25 kJ/mol. Of 925 searches of outer waters on ions that had several, 1 ended over 25 kJ/mol above their middle one, or the lower of two. Such a stray is left out, but wouldn't be noticed in a complex with a ligand, which nearly always has only one. In 189 reactions with no outer waters, ωB97M-V/def2-QZVPPD was 2.9 kJ/mol from the main method on average (4.2% of their free energies' mean size). In 189 reactions with no outer waters, ωB97M-V by Psi4 was 0.9 kJ/mol from the main method on average (1.3% of their free energies' mean size).", "runs": "The runs below include those on rival forms, whose warnings needn't apply to the forms that are used."}, "results": [{"model": "with 12 outer waters", "equation": "[V(H₂O)₆]³⁺ + C₂O₄²⁻ ⇌ [V(C₂O₄)(H₂O)₄]⁺ + 2 H₂O", "known_error": "Against 553 binding constants that were measured, or follow from measured constants, ωB97M-V's values with 12 outer waters were 2.5 powers of ten off on average (50% of their mean size), with a mean error of +1.8. The other methods' average misses were: PBE0-D3(BJ) 3.3, r²SCAN-D4 2.9, CCSD(T) 2.5 (on 131). Between like-charged cases that differ only in the ion or the ligand, the 2741 changes were off by 67% of their measured mean size, and 92% of the 1754 of a power of ten or more had the right sign. Within one oxidation state, the 2708 changes were off by 67% of their measured mean size, and 92% of the 1736 of a power of ten or more had the right sign. The check of ωB97M-V, whose marks were 2 powers of ten, 50% and 85%, was missed. For the 172 with a ligand that we class, like this one, as binding by two donors, the mean error was +2.3, with a standard deviation of 1.8. For the 22 with this case's charges, the mean error was +1.6, with a standard deviation of 1.7. For the 9 with this ligand, the mean error was +1.9, with a standard deviation of 1.5. Too few have this ion to give an error for those.", "scatter": "Independent searches of one solute's outer waters scatter by about 6 kJ/mol, which here is a standard deviation of about 1.3 in the value.", "log₁₀ K of binding": {"ωB97M-V": 8.1, "PBE0-D3(BJ)": 9.7, "r²SCAN-D4": 9.9}, "agreement": "The 3 methods agree in sign, and span 1.8, or 22% of ωB97M-V's value. They share the structures and the model of the water, whose errors aren't in that spread."}, {"model": "with no outer waters", "equation": "[V(H₂O)₆]³⁺ + C₂O₄²⁻ ⇌ [V(C₂O₄)(H₂O)₄]⁺ + 2 H₂O", "known_error": "Against 553 binding constants that were measured, or follow from measured constants, ωB97M-V's values with no outer waters were 9.3 powers of ten off on average (185% of their mean size), with a mean error of +9.3. The other methods' average misses were: PBE0-D3(BJ) 10.0, r²SCAN-D4 10.1, LC-ωPBE-D3(BJ) 10.4, CCSD(T) 9.1 (on 188). Between like-charged cases that differ only in the ion or the ligand, the 2741 changes were off by 121% of their measured mean size, and 93% of the 1754 of a power of ten or more had the right sign. Within one oxidation state, the 2708 changes were off by 120% of their measured mean size, and 93% of the 1736 of a power of ten or more had the right sign. The check of ωB97M-V, whose marks were 2 powers of ten, 50% and 85%, was missed. For the 172 with a ligand that we class, like this one, as binding by two donors, the mean error was +9.8, with a standard deviation of 4.6. For the 22 with this case's charges, the mean error was +14.4, with a standard deviation of 6.3. For the 9 with this ligand, the mean error was +8.8, with a standard deviation of 1.9. Too few have this ion to give an error for those.", "log₁₀ K of binding": {"ωB97M-V": 24.7, "PBE0-D3(BJ)": 25.3, "r²SCAN-D4": 26.8, "LC-ωPBE-D3(BJ)": 24.9}, "agreement": "The 4 methods agree in sign, and span 2.1, or 9% of ωB97M-V's value. They share the structures and the model of the water, whose errors aren't in that spread.", "in_another_continuum": {"ωB97M-V in C-PCM": 37.1}}], "free_energy's_parts_kJ_per_mol": {"ωB97M-V energy in a vacuum": -2431.2, "ωB97M-V SMD solvation": 2301.0, "B3LYP-D4 nuclear motion, with spin and symmetry": -11.1, "total with no outer waters": -141.3, "ωB97M-V change to the model with outer waters": 95.2, "total with 12 outer waters": -46.0}, "species": [{"species": "[V(H₂O)₆]³⁺", "spin": "triplet", "spins_tried": ["triplet"], "ωB97M-V_⟨S²⟩": 2.004, "coordination_number": 6, "shape": "octahedral", "bonds_to_the_centre": [{"donor": "H₂O", "B3LYP-D4_lengths_Å": [2.014, 2.016, 2.017, 2.018, 2.018, 2.019], "ωB97M-V_bond_orders": [0.4, 0.39, 0.39, 0.39, 0.39, 0.39]}], "ωB97M-V_charges_e": {"V": 1.59, "H₂O, on average": 0.24}, "ωB97M-V_spin_on_the_centre": 1.97, "most_positive_proton": {"on": "O", "ωB97M-V_charge_e": 0.457, "B3LYP-D4_bond_length_Å": 0.973}, "ωB97M-V_levels_eV": {"highest filled": -11.356, "lowest empty": -1.469}, "ωB97M-V_dipole_D": 0.09, "ωB97M-V_SMD_solvation_energy_kJ_per_mol": -1958.1, "B3LYP-D4_zero_point_energy_kJ_per_mol": 390.8, "B3LYP-D4_symmetric_stretch_of_the_bonds_to_the_centre_cm⁻¹": 462, "symmetry_number": 24, "searched": {"relaxations by the learned potential": 396, "constitutions ranked by DFT": 11, "forms that DFT began to relax": 12}, "other_forms": [{"form": "[V(H₂O)₇]³⁺", "spin": "triplet", "shape": "capped octahedral", "donors": {"H₂O": 7}, "free_energy_above_it_with_no_outer_waters_kJ_per_mol": {"ωB97M-V": 31.0, "PBE0-D3(BJ)": 37.1, "r²SCAN-D4": 25.1, "LC-ωPBE-D3(BJ)": 40.8}}], "its_clusters_with_outer_waters": [{"hydrogen_bonds_given_to_the_outer_waters": 12, "hydrogen_bonds_taken_from_them": 0, "ωB97M-V_charge_on_them_e": 1.01, "B3LYP-D4_bonds_to_the_centre_Å": {"H₂O": [1.997, 2.002, 2.017, 2.025, 2.027, 2.049]}, "ωB97M-V_chemical_potential_less_that_with_no_outer_waters_kJ_per_mol": -100.6}, {"hydrogen_bonds_given_to_the_outer_waters": 12, "hydrogen_bonds_taken_from_them": 0, "ωB97M-V_charge_on_them_e": 1.0, "B3LYP-D4_bonds_to_the_centre_Å": {"H₂O": [1.995, 2.015, 2.022, 2.028, 2.03, 2.049]}, "ωB97M-V_chemical_potential_less_that_with_no_outer_waters_kJ_per_mol": -93.8}, {"hydrogen_bonds_given_to_the_outer_waters": 12, "hydrogen_bonds_taken_from_them": 0, "ωB97M-V_charge_on_them_e": 1.02, "B3LYP-D4_bonds_to_the_centre_Å": {"H₂O": [1.991, 2.0, 2.016, 2.017, 2.039, 2.046]}, "ωB97M-V_chemical_potential_less_that_with_no_outer_waters_kJ_per_mol": -111.9}]}, {"species": "C₂O₄²⁻", "spin": "singlet", "ωB97M-V_most_negative_donor's_charge_e": -0.78, "ωB97M-V_levels_eV": {"highest filled": -8.676, "lowest empty": 1.176}, "ωB97M-V_dipole_D": 0.0, "ωB97M-V_SMD_solvation_energy_kJ_per_mol": -932.7, "B3LYP-D4_zero_point_energy_kJ_per_mol": 61.3, "symmetry_number": 4, "searched": {"relaxations by the learned potential": 176, "constitutions ranked by DFT": 1, "forms that DFT began to relax": 2}, "its_clusters_with_outer_waters": [{"hydrogen_bonds_given_to_the_outer_waters": 0, "hydrogen_bonds_taken_from_them": 8, "ωB97M-V_charge_on_them_e": -0.58, "ωB97M-V_chemical_potential_less_that_with_no_outer_waters_kJ_per_mol": -24.8}, {"hydrogen_bonds_given_to_the_outer_waters": 0, "hydrogen_bonds_taken_from_them": 8, "ωB97M-V_charge_on_them_e": -0.53, "ωB97M-V_chemical_potential_less_that_with_no_outer_waters_kJ_per_mol": -19.6}, {"hydrogen_bonds_given_to_the_outer_waters": 0, "hydrogen_bonds_taken_from_them": 8, "ωB97M-V_charge_on_them_e": -0.59, "ωB97M-V_chemical_potential_less_that_with_no_outer_waters_kJ_per_mol": -25.5}]}, {"species": "[V(C₂O₄)(H₂O)₄]⁺", "spin": "triplet", "spins_tried": ["triplet"], "ωB97M-V_⟨S²⟩": 2.007, "coordination_number": 6, "shape": "octahedral", "opposite_each_other": ["H₂O and H₂O", "H₂O and carboxyl O of C₂O₄", "H₂O and carboxyl O of C₂O₄"], "bonds_to_the_centre": [{"donor": "carboxyl O of C₂O₄", "B3LYP-D4_lengths_Å": [1.963, 1.967], "ωB97M-V_bond_orders": [0.51, 0.5]}, {"donor": "H₂O", "B3LYP-D4_lengths_Å": [2.035, 2.039, 2.067, 2.072], "ωB97M-V_bond_orders": [0.36, 0.35, 0.33, 0.33]}], "ωB97M-V_charges_e": {"V": 1.52, "C₂O₄": -1.34, "H₂O, on average": 0.2}, "ωB97M-V_spin_on_the_centre": 1.97, "most_positive_proton": {"on": "O", "ωB97M-V_charge_e": 0.454, "B3LYP-D4_bond_length_Å": 0.972}, "ωB97M-V_levels_eV": {"highest filled": -10.017, "lowest empty": -0.688}, "ωB97M-V_dipole_D": 25.71, "ωB97M-V_SMD_solvation_energy_kJ_per_mol": -528.2, "B3LYP-D4_zero_point_energy_kJ_per_mol": 331.9, "symmetry_number": 2, "searched": {"relaxations by the learned potential": 220, "constitutions ranked by DFT": 27, "forms that DFT began to relax": 9}, "other_forms": [{"form": "[V(C₂O₄)(H₂O)₅]⁺", "spin": "triplet", "shape": "capped trigonal prismatic", "donors": {"carboxyl O of C₂O₄": 2, "H₂O": 5}, "free_energy_above_it_with_no_outer_waters_kJ_per_mol": {"ωB97M-V": 15.7, "PBE0-D3(BJ)": 21.8, "r²SCAN-D4": 13.2, "LC-ωPBE-D3(BJ)": 24.0}}], "B3LYP-D4_harmonic_wavenumbers_cm⁻¹": "62 62 67 91 106 144 153 159 166 182 194 202 220 238 260 294 309 332 343 352 391 426 430 452 463 483 558 588 620 629 656 748 786 848 903 1260 1370 1574 1588 1590 1618 1710 1734 3723 3726 3728 3732 3802 3803 3806 3808", "B3LYP-D4_atoms_Å": "V 0.000 0.000 0.000; O 0.577 -3.838 0.997; C 0.612 -2.691 0.579; O -0.342 -1.818 0.656; C 1.868 -2.110 -0.143; O 1.720 -0.855 -0.423; O 2.850 -2.795 -0.386; O -0.995 -0.572 -1.725; O -1.779 0.715 0.693; O 0.850 0.669 1.762; O 0.540 1.725 -0.934; H -0.866 -1.485 -2.034; H -0.949 -0.002 -2.512; H -1.866 1.158 1.554; H -2.621 0.269 0.502; H 0.789 1.613 1.988; H 1.766 0.397 1.942; H 0.225 1.975 -1.819; H 1.416 2.128 -0.807", "forms_compared_with_outer_waters": {"about": "Each is from its own search, and as DFT left it. Their free energies are by ωB97M-V and the learned potential's vibrations, and are unsure by about 10 kJ/mol. ", "forms": [{"form": "[V(C₂O₄)(H₂O)₄]⁺", "spin": "triplet", "shape": "octahedral", "donors": {"carboxyl O of C₂O₄": 2, "H₂O": 4}, "free_energy_kJ_per_mol": 0}, {"form": "[V(C₂O₄)(H₂O)₅]⁺", "spin": "triplet", "shape": "capped trigonal prismatic", "donors": {"carboxyl O of C₂O₄": 2, "H₂O": 5}, "free_energy_kJ_per_mol": 10}]}, "its_clusters_with_outer_waters": [{"hydrogen_bonds_given_to_the_outer_waters": 8, "hydrogen_bonds_taken_from_them": 4, "ωB97M-V_charge_on_them_e": 0.49, "B3LYP-D4_bonds_to_the_centre_Å": {"carboxyl O of C₂O₄": [1.964, 2.042], "H₂O": [1.985, 2.016, 2.051, 2.11]}, "ωB97M-V_chemical_potential_less_that_with_no_outer_waters_kJ_per_mol": -48.3}], "the_first_cluster's_B3LYP-D4_atoms_Å": "V 0.000 0.000 0.000; O 0.951 -3.390 1.974; C 0.884 -2.294 1.411; O -0.194 -1.630 1.215; C 2.157 -1.595 0.847; O 1.887 -0.511 0.189; O 3.271 -2.061 1.030; O -0.362 -1.264 -1.487; O -2.042 0.505 -0.171; O -0.007 1.209 1.613; O 0.512 1.556 -1.236; H -0.957 -2.053 -1.277; H -0.660 -0.916 -2.378; H -2.264 1.341 0.306; H -2.696 -0.198 0.119; H -0.240 0.808 2.510; H -0.574 2.014 1.509; H -0.135 2.294 -1.384; H 0.833 1.284 -2.144; O 1.242 0.714 -3.656; H 0.415 0.258 -3.928; H 1.379 1.414 -4.312; O -0.684 0.156 3.927; H -1.359 -0.531 3.719; H -1.129 0.792 4.507; O -2.825 1.419 -2.694; H -2.663 1.017 -1.810; H -3.788 1.454 -2.796; O -2.097 -3.163 -0.999; H -1.766 -3.844 -0.361; H -2.762 -2.641 -0.494; O -1.332 3.487 -1.689; H -1.962 2.935 -2.210; H -1.114 4.259 -2.234; O -2.409 -2.993 -3.776; H -2.371 -3.150 -2.805; H -3.344 -3.087 -4.012; O -1.246 -0.506 -3.881; H -1.915 0.165 -3.613; H -1.732 -1.362 -3.983; O -3.661 -1.462 0.551; H -4.622 -1.337 0.566; H -3.381 -1.651 1.481; O -1.210 -4.902 0.925; H -0.468 -4.447 1.379; H -0.835 -5.739 0.612; O -2.311 -1.857 2.875; H -1.530 -1.961 2.279; H -2.392 -2.696 3.354; O -1.918 2.984 0.918; H -2.511 3.566 1.416; H -1.763 3.406 0.040; O 3.104 -5.161 2.291; H 2.391 -4.496 2.175; H 2.666 -5.917 2.709"}], "run_times": ["a search by a learned potential (OrbMol-v2, with a cheap continuum), with single points by B3LYP-D4 in C-PCM water in PySCF, 3 runs (3 to 22 atoms): 18 to 143 s each on 8 vCPUs (AMD EPYC).", "relaxation of the likeliest forms by B3LYP-D4 in C-PCM water, in PySCF, 2 runs (22 atoms): 965 to 1,194 s each on 8 vCPUs (AMD EPYC, Intel Xeon).", "a search by a learned potential (OrbMol-v2, with a cheap continuum), with single points and forces by B3LYP-D4 in C-PCM water in PySCF, 2 runs (22 atoms): 249 to 253 s each on 8 vCPUs (AMD EPYC).", "relaxation of the likeliest forms by B3LYP-D4 in C-PCM water, in PySCF, 2 runs (3 to 6 atoms): 17 to 27 s each on 4 vCPUs (AMD EPYC).", "vibrations by B3LYP-D4 in C-PCM water, in PySCF, 2 runs (3 to 6 atoms): 5 to 36 s each on 4 vCPUs (AMD EPYC).", "def2-TZVPD single points in PySCF, in four functionals in SMD water, and in ωB97M-V also in C-PCM and a vacuum, 10 runs (3 to 22 atoms): 11 to 1,254 s each on 4 vCPUs (AMD EPYC, Intel Xeon).", "vibrations by B3LYP-D4 in C-PCM water, in PySCF, 4 runs (19 to 22 atoms): 336 to 900 s each on 16 vCPUs (AMD EPYC).", "a search of outer waters by a learned potential (OrbMol-v2, with a cheap continuum), 8 runs (42 to 58 atoms): 415 to 1,776 s each on 32 vCPUs (AMD EPYC, Intel Xeon).", "relaxation with outer waters by B3LYP-D4 in C-PCM water, in PySCF, 6 runs (42 to 55 atoms): 591 to 2,362 s each on 16 vCPUs (AMD EPYC, Intel Xeon).", "vibrations with outer waters by B3LYP-D4 in C-PCM water, in PySCF, 16 runs (42 to 55 atoms): 1,340 to 2,969 s each on 32 vCPUs (AMD EPYC, Intel Xeon).", "def2-TZVPD single points in PySCF, in three functionals in SMD water, 6 runs (42 to 55 atoms): 539 to 1,705 s each on 16 vCPUs (AMD EPYC, Intel Xeon).", "a search by a learned potential (OrbMol-v2, with a cheap continuum), with single points and forces by B3LYP-D4 in C-PCM water in PySCF (25 atoms): 768 s on 16 vCPUs (AMD EPYC).", "relaxation of the likeliest forms by B3LYP-D4 in C-PCM water, in PySCF (22 atoms): 2,555 s on 16 vCPUs (AMD EPYC).", "relaxation with outer waters by B3LYP-D4 in C-PCM water, in PySCF, 2 runs (55 to 58 atoms): 811 to 2,249 s each on 32 vCPUs (AMD EPYC).", "def2-TZVPD single points in PySCF, in three functionals in SMD water, 2 runs (55 to 58 atoms): 1,160 to 1,374 s each on 32 vCPUs (AMD EPYC)."]}